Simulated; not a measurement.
{"material": "amorphous Zn₈₀Al₂₀ oxide", "family": "amorphous oxide semiconductors", "design": {"base": "Zn", "second": "Al", "second_percent": 20, "third": null, "third_percent": 0, "fourth": null, "fourth_percent": 0}, "nominal_atomic_percent": {"Al": 9.52, "O": 52.38, "Zn": 38.1}, "method": "One cell of this glass, which learned potentials quenched from the melt and DFT then relaxed. One cell's values scatter about the glass's. Springs kept the hot anions from pairing. So fast a quench leaves more disorder than a real glass has, and the composition may really crystallise or unmix. VASP then calculated the cells in r²SCAN+rVV10 at one k-point, without spin. A cell counts as relaxed if no force is over 0.15 eV/Å. A learned potential proposes how the ions follow a strain or a field, and directions in which it slides are pinned. That can leave one cell's modulus a fifth too high. The moduli are Voigt's averages, an upper bound. Neighbours are counted within 1.32 times the cation's usual distance to its three nearest anions, and their means are over the cations. The mean bond length averages each kind of bond's median. The formation energy is from the elements' crystals and molecules, whose runs had their own cutoff and k-meshes, with no correction. The electrons' responses are plain r²SCAN's. ε∞ is from our DFT code, by perturbation theory on a 3×3×3 mesh, with the cells as VASP had relaxed them. The ions' part of κ is VASP's, with Born charges from a finite field at one k-point. The spectrum is VASP's, of independent electrons on a 3×3×3 mesh, with the empty bands raised by HSE06's shift. Tauc's line is fitted where α is 30,000 to 200,000 per cm, and no gap is given where it ends well below the cells' lowest transitions. The index is at 633 nm, from our DFT code's ε∞, with that spectrum's dispersion.", "check_against_measurements": {"summary": "Against measurements on dense films and bulk glasses of oxides and oxynitrides, this method's mean error, and its root-mean-square error in a change, were: density 1% low and 5% (45 cases); Young's modulus 18% low and 21% (29 cases); index 1% high and 3% (34 cases); dielectric constant κ 3% low and 37% (76 cases); Tauc gap 13% low and 23% (31 cases, and 1 with no value). Over amorphous materials of all sorts, they were 1% high and 2% for 50 bond lengths, and 1% high and 13% for 53 coordination numbers. No formation energy or thermal conductivity was compared. Those cases had ε∞ from VASP's finite field at one k-point, so the index and κ with our DFT code's ε∞ haven't been compared with measurements.", "properties": {"density": {"bar": "met", "least_change_taken_as_resolved": "12%"}, "Young's modulus": {"bar": "missed, with an error in a change of 21% (23% among films), against a bar of 11% and 64% for predicting no change", "least_change_taken_as_resolved": "26%"}, "refractive index": {"bar": "missed, with an error in a change of 4.1% among films, against a bar of 3.5% and 19% for predicting no change", "least_change_taken_as_resolved": "7%"}, "dielectric constant κ": {"bar": "missed, with an error in a change of 37% (45% among films), against a bar of 15% and 90% for predicting no change", "least_change_taken_as_resolved": "57%"}, "mean bond length": {"bar": "missed, with an error in a change of 2.7% among films, against a bar of 2% and 22% for predicting no change", "least_change_taken_as_resolved": "4%"}, "mean coordination number": {"bar": "missed, with an error in a change of 13% (15% among films), against a bar of 10% and 69% for predicting no change", "least_change_taken_as_resolved": "17%"}}}, "atoms_in_the_cell": {"Al": 10, "O": 54, "Zn": 39}, "density_g_per_cm3": 5.115, "youngs_modulus_gpa": 94.883, "mean_coordination": 4.286, "mean_bond_length_angstrom": 1.95, "formation_energy_ev_per_atom": -1.928, "static_dielectric_constant": 12.119, "refractive_index": 1.999, "bulk_modulus_gpa": 105.939, "shear_modulus_gpa": 35.123, "electronic_dielectric_constant": 3.834, "hse06_gap_between_levels_at_gamma_ev": 2.769, "failures": [], "structure_from_the_learned_potential": {"cubic_cell_side_angstrom": 10.618, "positions_angstrom": {"Al": [[3.536, 2.814, 8.737], [9.195, 1.483, 9.888], [10.093, 5.801, 0.36], [9.36, 3.261, 2.048], [7.464, 8.947, 1.622], [9.264, 0.11, 7.017], [5.023, 4.116, 6.077], [0.506, 7.374, 8.734], [0.543, 9.925, 4.867], [8.784, 3.888, 8.75]], "O": [[0.378, 10.405, 6.566], [6.437, 0.487, 6.948], [4.797, 3.171, 7.517], [0.051, 4.185, 0.978], [0.056, 0.693, 0.041], [4.167, 8.804, 2.944], [1.274, 8.838, 1.337], [10.23, 2.836, 8.937], [2.343, 1.407, 8.576], [6.227, 3.399, 4.973], [2.095, 3.944, 7.992], [9.833, 6.677, 1.824], [7.342, 8.505, 3.334], [8.797, 1.589, 6.213], [8.177, 4.586, 7.318], [8.419, 6.245, 4.94], [8.605, 1.898, 1.083], [8.696, 9.108, 6.395], [5.773, 5.703, 6.295], [5.585, 5.915, 3.25], [6.753, 7.524, 0.847], [7.723, 2.557, 9.326], [2.489, 6.118, 2.457], [6.372, 10.264, 1.161], [0.502, 5.063, 4.049], [0.986, 6.2, 10.058], [5.533, 8.489, 5.454], [4.907, 1.927, 9.712], [5.732, 2.851, 1.718], [6.62, 7.739, 8.238], [8.769, 3.428, 3.833], [3.534, 6.531, 8.154], [9.117, 9.473, 1.389], [4.021, 7.157, 0.206], [9.622, 7.925, 9.45], [0.138, 2.184, 2.701], [3.229, 0.751, 1.089], [0.192, 8.225, 4.425], [0.472, 6.672, 7.144], [6.841, 0.552, 3.872], [1.471, 8.857, 9.003], [6.019, 5.065, 9.746], [1.041, 2.255, 5.508], [3.155, 3.765, 10.342], [2.942, 7.063, 5.211], [8.926, 0.077, 8.754], [3.428, 4.526, 5.464], [9.827, 0.029, 3.981], [4.763, 9.542, 9.239], [3.429, 9.392, 6.83], [2.073, 10.366, 4.068], [8.88, 5.256, 9.85], [2.787, 3.166, 2.985], [8.041, 4.6, 1.848]], "Zn": [[9.87, 2.037, 4.654], [2.171, 7.182, 0.862], [4.502, 7.145, 6.547], [3.311, 8.339, 8.855], [6.48, 4.113, 3.054], [6.9, 1.298, 2.057], [6.182, 1.812, 8.206], [9.916, 0.567, 1.99], [2.717, 9.813, 2.175], [1.458, 4.42, 2.314], [4.886, 0.212, 0.036], [3.805, 5.719, 3.936], [8.047, 4.319, 5.469], [6.926, 1.625, 5.478], [1.878, 0.951, 10.396], [5.376, 9.598, 7.232], [3.418, 8.958, 4.921], [1.835, 1.62, 3.586], [1.982, 10.307, 7.632], [9.693, 7.331, 5.944], [1.218, 4.106, 9.788], [6.798, 5.814, 7.979], [7.347, 5.727, 0.452], [0.922, 2.434, 7.413], [8.184, 9.758, 4.572], [4.941, 7.246, 1.955], [5.73, 8.022, 9.919], [2.204, 5.664, 6.968], [8.227, 8.719, 8.398], [9.267, 5.591, 3.337], [1.75, 3.878, 4.908], [6.638, 7.003, 4.644], [5.68, 9.648, 3.758], [10.33, 8.382, 2.493], [1.408, 6.768, 4.065], [6.233, 3.249, 10.492], [4.096, 5.484, 9.754], [3.797, 2.711, 1.399], [10.507, 9.366, 10.437]]}}, "structure_relaxed_by_dft": {"cubic_cell_side_angstrom": 10.614, "positions_angstrom": {"Al": [[3.537, 2.814, 8.73], [9.202, 1.485, 9.893], [10.091, 5.795, 0.359], [9.361, 3.258, 2.042], [7.466, 8.94, 1.617], [9.256, 0.113, 7.025], [5.023, 4.111, 6.074], [0.492, 7.371, 8.729], [0.542, 9.923, 4.867], [8.784, 3.886, 8.746]], "O": [[0.368, 10.402, 6.563], [6.439, 0.494, 6.957], [4.809, 3.178, 7.523], [0.049, 4.184, 0.974], [0.068, 0.698, 0.046], [4.16, 8.793, 2.943], [1.264, 8.836, 1.337], [10.234, 2.836, 8.94], [2.348, 1.406, 8.566], [6.22, 3.394, 4.968], [2.106, 3.949, 7.98], [9.836, 6.68, 1.817], [7.349, 8.496, 3.326], [8.798, 1.593, 6.217], [8.164, 4.569, 7.314], [8.415, 6.244, 4.941], [8.612, 1.892, 1.083], [8.685, 9.111, 6.402], [5.766, 5.702, 6.278], [5.585, 5.908, 3.245], [6.75, 7.528, 0.841], [7.729, 2.56, 9.336], [2.496, 6.115, 2.459], [6.37, 10.256, 1.166], [0.497, 5.062, 4.04], [0.982, 6.2, 10.051], [5.534, 8.498, 5.443], [4.908, 1.931, 9.713], [5.736, 2.846, 1.728], [6.593, 7.731, 8.229], [8.764, 3.424, 3.827], [3.534, 6.536, 8.158], [9.112, 9.481, 1.385], [4.015, 7.163, 0.206], [9.604, 7.92, 9.444], [0.152, 2.195, 2.701], [3.227, 0.746, 1.097], [0.197, 8.224, 4.427], [0.469, 6.661, 7.143], [6.84, 0.549, 3.876], [1.454, 8.857, 8.998], [6.01, 5.063, 9.75], [1.043, 2.243, 5.509], [3.148, 3.758, 10.336], [2.939, 7.031, 5.225], [8.917, 0.081, 8.762], [3.428, 4.5, 5.459], [9.824, 0.029, 3.974], [4.748, 9.549, 9.236], [3.417, 9.373, 6.82], [2.073, 10.359, 4.073], [8.881, 5.252, 9.843], [2.801, 3.174, 2.986], [8.044, 4.598, 1.842]], "Zn": [[9.869, 2.035, 4.651], [2.165, 7.178, 0.86], [4.518, 7.161, 6.561], [3.298, 8.345, 8.853], [6.487, 4.111, 3.058], [6.913, 1.296, 2.059], [6.206, 1.833, 8.211], [9.941, 0.565, 1.991], [2.709, 9.806, 2.173], [1.459, 4.415, 2.306], [4.891, 0.218, 0.04], [3.805, 5.683, 3.932], [8.052, 4.313, 5.463], [6.919, 1.628, 5.48], [1.893, 0.928, 10.381], [5.358, 9.616, 7.221], [3.41, 8.928, 4.909], [1.857, 1.621, 3.587], [1.979, 10.309, 7.621], [9.686, 7.325, 5.948], [1.219, 4.102, 9.774], [6.788, 5.805, 7.97], [7.341, 5.733, 0.448], [0.921, 2.445, 7.411], [8.178, 9.746, 4.575], [4.936, 7.234, 1.951], [5.709, 8.021, 9.916], [2.219, 5.68, 6.943], [8.2, 8.718, 8.406], [9.256, 5.598, 3.33], [1.734, 3.882, 4.918], [6.633, 7.001, 4.647], [5.676, 9.646, 3.738], [10.313, 8.388, 2.498], [1.409, 6.769, 4.056], [6.229, 3.249, 10.498], [4.084, 5.482, 9.755], [3.802, 2.706, 1.397], [10.495, 9.364, 10.43]]}}, "run_times": ["r²SCAN response to a field in our DFT code, 4 runs (103 to 105 atoms): 25 to 29 s each on one H100."]}